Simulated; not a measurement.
{"series": "Li in conducting nitrides, on a metal's site", "what_changes": "the host", "about": "These values are gathered from the members' own records, and the series may have further members that aren't given here. A pair of members is compared in the methods that have both. The methods disagree on it if two put it in opposite orders, each by more than any stated margin, and it's otherwise too close to tell if one is within that margin. Signs are counted likewise. A percentage is null where the mean size is within the margin. Agreement between methods doesn't show that they're right.", "quantities": [{"quantity": "the solution energy from the guest's element, with the replaced atom going to its own pure element, in eV", "methods_and_checks": ["Calculated in the DFT code at 0 K, at r²SCAN's structures, which began from a learned potential's search. The other methods are single points. These solution energies haven't been checked against measurements."], "members": [{"member": "TiN (Ti site)", "r²SCAN": 1.22, "PBEsol": 1.6, "RPBE": 1.11, "optB86b-vdW": 1.45}, {"member": "Ti₂AlN (Al site)", "r²SCAN": 1.65, "PBEsol": 1.55, "RPBE": 1.45, "optB86b-vdW": 1.56}, {"member": "Ti₂AlN (Ti site)", "r²SCAN": 1.87, "PBEsol": 1.94, "RPBE": 1.65, "optB86b-vdW": 1.83}, {"member": "Ti₂N (Ti site)", "r²SCAN": 2.03, "PBEsol": 2.14, "RPBE": 1.82, "optB86b-vdW": 2.03}, {"member": "ordered TiAlN₂ (Al site)", "r²SCAN": -0.5, "PBEsol": -0.16, "RPBE": -0.5, "optB86b-vdW": -0.26}, {"member": "ordered TiAlN₂ (Ti site)", "r²SCAN": 0.77, "PBEsol": 1.24, "RPBE": 0.75, "optB86b-vdW": 1.04}, {"member": "ordered Ti₂CN (Ti site)", "r²SCAN": 3.06, "PBEsol": 3.36, "RPBE": 2.89, "optB86b-vdW": 3.16}, {"member": "V₂N (V site)", "r²SCAN": 1.23, "PBEsol": 1.35, "RPBE": 1.11, "optB86b-vdW": 1.26}, {"member": "hexagonal VN (V site)", "r²SCAN": 2.94, "PBEsol": 3.13, "RPBE": 2.66, "optB86b-vdW": 3.0}, {"member": "ZrN (Zr site)", "r²SCAN": 1.02, "PBEsol": 1.6, "RPBE": 1.0, "optB86b-vdW": 1.4}, {"member": "Nb₂N (Nb site)", "r²SCAN": 1.18, "PBEsol": 1.32, "RPBE": 1.07, "optB86b-vdW": 1.26}, {"member": "Nb₄N₃ (Nb site)", "r²SCAN": 0.07, "PBEsol": 0.41, "RPBE": 0.0, "optB86b-vdW": 0.27}, {"member": "hexagonal NbN (Nb site)", "r²SCAN": 2.3, "PBEsol": 2.29, "RPBE": 1.98, "optB86b-vdW": 2.27}, {"member": "orthorhombic MoN (Mo site)", "note": "Its own record lists a doubt.", "r²SCAN": -0.79, "PBEsol": -0.74, "RPBE": -0.98, "optB86b-vdW": -0.77}, {"member": "tetragonal Mo₂N (Mo site)", "note": "Its own record lists a doubt.", "r²SCAN": -1.21, "PBEsol": -0.89, "RPBE": -1.22, "optB86b-vdW": -0.95}, {"member": "HfN (Hf site)", "r²SCAN": 0.05, "PBEsol": 0.71, "RPBE": 0.04, "optB86b-vdW": 0.48}, {"member": "Ta₂N (Ta site)", "r²SCAN": 0.91, "PBEsol": 1.04, "RPBE": 0.78, "optB86b-vdW": 0.96}, {"member": "Ta₄N₅ (Ta site)", "r²SCAN": -0.07, "PBEsol": 0.76, "RPBE": 0.06, "optB86b-vdW": 0.45}, {"member": "Ta₅N₆ (Ta site)", "note": "Its own record lists a doubt.", "r²SCAN": -1.77, "PBEsol": -0.98, "RPBE": -1.62, "optB86b-vdW": -1.25}, {"member": "ordered Ta₄N₃ (Ta site)", "note": "Its own record lists a doubt.", "r²SCAN": -0.72, "PBEsol": -0.26, "RPBE": -0.75, "optB86b-vdW": -0.44}, {"member": "ordered TiTaN₂ (Ta site)", "r²SCAN": -1.66, "PBEsol": -0.56, "RPBE": -1.29, "optB86b-vdW": -0.88}, {"member": "ordered TiTaN₂ (Ti site)", "r²SCAN": -0.04, "PBEsol": 0.68, "RPBE": 0.08, "optB86b-vdW": 0.46}, {"member": "ε-TaN (Ta site)", "note": "Its own record lists a doubt.", "r²SCAN": 0.64, "PBEsol": 0.8, "RPBE": 0.36, "optB86b-vdW": 0.66}, {"member": "θ-TaN (Ta site)", "note": "Its own record lists a doubt.", "r²SCAN": 2.24, "PBEsol": 2.3, "RPBE": 1.92, "optB86b-vdW": 2.25}, {"member": "NbO-type WN (W site)", "r²SCAN": 1.56, "PBEsol": 1.81, "RPBE": 1.39, "optB86b-vdW": 1.6}, {"member": "tetragonal W₂N (W site)", "note": "Its own record lists a doubt.", "r²SCAN": -1.39, "PBEsol": -1.27, "RPBE": -1.49, "optB86b-vdW": -1.28}], "agreement": {"margin": 0.05, "all methods": {"on_each_member's_sign": {"agree": 22, "disagree": 1, "too_close_to_tell": 3}, "on_each_pair's_order": {"agree": 303, "disagree": 10, "too_close_to_tell": 12}}, "PBEsol against r²SCAN": {"on_each_member's_sign": {"agree": 23, "disagree": 1, "too_close_to_tell": 2}, "on_each_pair's_order": {"agree": 303, "disagree": 10, "too_close_to_tell": 12}, "mean_difference": 0.33, "mean_absolute_difference_as_percent_of_the_mean_size": 26.8, "mean_absolute_difference_in_changes_between_members_as_percent_of_their_mean_size": 20.4}, "RPBE against r²SCAN": {"on_each_member's_sign": {"agree": 22, "disagree": 1, "too_close_to_tell": 3}, "on_each_pair's_order": {"agree": 314, "disagree": 3, "too_close_to_tell": 8}, "mean_difference": -0.0892, "mean_absolute_difference_as_percent_of_the_mean_size": 11.7, "mean_absolute_difference_in_changes_between_members_as_percent_of_their_mean_size": 11.0}, "optB86b-vdW against r²SCAN": {"on_each_member's_sign": {"agree": 23, "disagree": 1, "too_close_to_tell": 2}, "on_each_pair's_order": {"agree": 307, "disagree": 7, "too_close_to_tell": 11}, "mean_difference": 0.191, "mean_absolute_difference_as_percent_of_the_mean_size": 16.1, "mean_absolute_difference_in_changes_between_members_as_percent_of_their_mean_size": 14.9}}}, {"quantity": "the migration barrier of the guest and a vacancy as a pair, along the easiest direction, in eV"}, {"quantity": "the activation energy at a fixed concentration of vacancies, in eV"}, {"quantity": "the binding energy of the lowest pair of the guest and a vacancy, positive where they attract, in eV"}]}